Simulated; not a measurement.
{"formula": "Ba4SiP4", "space_group": "P-43n", "property": "spin–orbit splittings at the band edges", "method": {"name": "r²SCAN with spin–orbit coupling", "program": "dft", "known_error": "In our tests on 11 semiconductors with no atom heavier than tellurium, r²SCAN's split-off energies were typically 5% under the measured ones (in Carrier and Wei, arXiv:cond-mat/0403409), while its gaps are usually too narrow, and its spin splittings have had only one test against measurement (Sakano et al., arXiv:1205.3005)."}, "notes": ["The bands, and so the gap, were made self-consistent with spin–orbit coupling, with no atom moved.", "The remaining notes are on the crystal's structure and ground state.", "The gap in r²SCAN+rVV10 is typically 20 to 30% too narrow, by our tests."], "values": {"r²SCAN_gap_without_the_coupling_eV": 1.35, "r²SCAN_gap_with_the_coupling_eV": 1.33, "valence_top_at": "Γ", "conduction_bottom_at": "Γ", "valence_spin_splitting_meV": 0, "conduction_spin_splitting_meV": 0, "conduction_spin_splitting_coefficient_α_eV_Å": "under 0.05"}, "structure": {"cell": {"a": 13.02}, "sites": [["Ba", "8e", 0.1462, 0.1462, 0.1462], ["Ba", "24i", 0.093, 0.3538, 0.8668], ["Si", "2a", 0, 0, 0], ["Si", "6c", 0.25, 0.5, 0], ["P", "8e", 0.3984, 0.3984, 0.3984], ["P", "24i", 0.101, 0.3462, 0.6086]], "relaxed_in": "r²SCAN+rVV10", "starting_structure": "a calculated one from the Materials Project"}, "ground_state": {"method": "r²SCAN+rVV10", "program": "dft", "energy_above_hull_meV_per_atom": 0, "magnetic_order": "none"}, "notes_on_the_results": {"notes": ["Without the coupling, the valence edge at Γ is a threefold level. With it, the second pair of levels there lies under 1 meV lower than the first, and the third 31 meV lower. The closest fit to one threefold level has a split-off energy of 31 meV. That doesn't count as a value, since without the coupling another level lies only 57 meV beyond it, and may be among those pairs.", "Without the coupling, the conduction edge isn't a threefold level that lies clear of the other bands, so it gets no split-off energy.", "Spins at the valence edge: the band's two branches lie within 1 meV of each other. At Γ the level is fourfold, or nearly, so no one linear coefficient describes it.", "Spins at the conduction edge: the band's two branches lie within 1 meV of each other. Near Γ they have no splitting that is linear in k, or one with a coefficient under 0.05 eV Å."]}, "run_times": {"this_property": ["r²SCAN single point (72 atoms, 4 k-points): 44 s on 4 vCPUs (AMD EPYC).", "r²SCAN single point (72 atoms, 3×3×3 k-mesh): 32 s on 16 vCPUs (AMD EPYC).", "r²SCAN single point with band energies, 2 runs (72 atoms, 4 k-points): 21 s (bands at 2 k-points) and 34 s (bands at 6 k-points) on 16 vCPUs (AMD EPYC).", "r²SCAN+SOC single point with band energies (72 atoms, 4 k-points, with a search for the band edges over many further k-points): 15 min on 16 vCPUs (AMD EPYC).", "Together these used 4.4 vCPU-hours."]}}